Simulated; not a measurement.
{"formula": "SrLaPd2As2", "space_group": "P-3m1", "property": "optical response and colour of a metal", "method": {"name": "r²SCAN", "program": "dft", "known_error": "In our tests on 21 metals, its reflectance near 633 nm missed the measured one by 4 percentage points in the median, but by 19 to 28 in copper, TiN and AuAl₂, and in an earlier test by 38 in VN."}, "notes": ["The spectrum is that of independent particles, without local fields or spin–orbit coupling. The free electrons' damping isn't calculated, but taken as 0.1 eV. The transitions between bands are smeared by 0.1 eV, and their lifetimes, which would smooth peaks and dips, are left out.", "A reflectance is a flat surface's at normal incidence, and the colour is that of its mirror reflection in daylight. They and ε are means over polarisations. The film is free-standing and has that mean ε, and the sunlight is AM1.5G. The sphere is far smaller than the wavelength, and a value for a range is a mean over photon energy. The dip is the lowest clear local minimum from 390 to 750 nm, and its place is only rough.", "r²SCAN misplaces the f levels of La, so the transitions from or to them are unreliable.", "The lowest plasmon is taken as the first energy at which ε₁ rises through zero with an ε₂ under 2, or under 5 if that zero is sharp. The strongest peak of energy loss can lie far higher. Over 8 eV ε₁ often grazes zero, so the plasmon can be many eV wide, and another zero could have counted. Its energy hasn't been tested against measurement."], "structure": {"cell": {"a": 4.346, "c": 8.469}, "sites": [["Sr", "1a", 0, 0, 0], ["La", "1b", 0, 0, 0.5], ["Pd", "2d", "1/3", "2/3", 0.256], ["As", "2d", "1/3", "2/3", 0.7389]], "relaxed_in": "r²SCAN", "starting_structure": "a calculated one from the Alexandria database"}, "values": {"unscreened_plasma_energy_of_free_electrons_eV": 3.54, "least_unscreened_plasma_energy_over_polarisations_eV": 0.53, "polarisation_of_plasmon_and_onset": "across c", "lowest_plasmon_eV": 12.66, "interband_onset_eV": null, "reflectance_percent": {"450 nm": 31, "550 nm": 37, "633 nm": 38, "650 nm": 40}, "permittivity_at_633_nm": {"ε1": 4.1, "ε2": 8.9}, "dip_in_reflectance": {"wavelength_nm": 440, "reflectance_percent": 31}, "interband_ε2": {"0.5 eV": 20, "0.75 eV": 13, "1 eV": 7.3, "1.25 eV": 5.4, "1.5 eV": 11, "2 eV": 8.7, "3 eV": 9.2, "5 eV": 6.4}, "colour_CIELAB": {"L*": 68, "a*": -3, "b*": 5, "C*": 6}, "sunlight_absorbed_by_an_opaque_piece_percent": 56, "daylight_through_a_10_nm_film_percent": 40, "width_of_hyperbolic_range_eV": 0.52, "absorption_of_a_small_sphere_in_water_um2_per_um3": {"400 to 700 nm": 17, "700 to 1350 nm": 8.0}, "mean_interband_ε2_from_800_to_2500_nm": 11}, "ground_state": {"method": "r²SCAN", "program": "dft", "energy_above_hull_meV_per_atom": 0, "magnetic_order": "none"}, "notes_on_the_results": {"notes": ["The free electrons' plasma energy is 3.54 eV (4.3 across c and 0.5 along c). The plasmon is given for light polarised across c, where the crystal conducts best. That polarisation's ε₁ first rises through zero at 1.27 eV, but with an ε₂ of 6.6 that is too damped to count as a plasmon. The lowest zero that is sharp, or has little loss, is the plasmon at 12.66 eV.", "Up to 8 eV, the mean ε₂ of the transitions between bands has 5 peaks, of which the lowest in energy and the most prominent are 22 at 0.6 eV, 15 at 1.7 eV, 12 at 2.4 eV and 11 at 3.2 eV. For light polarised across c, the ε₂ of the transitions between bands is already over 1 at 0.3 eV, the lowest energy that is looked at, so no onset is given. A clear window, in which it stays under 1 just above the plasmon, is looked for only where the plasmon lies under 5 eV.", "At 633 nm, depending on the polarisation, it reflects 39% across c and 37% along c, a contrast of 2 points.", "Between 0.5 and 5 eV, a small sphere of it in water absorbs with its most prominent peak at 1.20 eV, where its cross-section for each volume is 15 μm² per μm³ and ε is −3.4 + 5.7i for the polarisation that absorbs most. By 5 eV that cross-section has risen further, to 58. The sphere's plasmon needs ε₁ near −3.5 and a small ε₂.", "From 0.64 eV to 1.16 eV the crystal is hyperbolic: ε₁ is negative for one polarisation and positive for another, and in both larger in size than ε₂. The loss matters least at 1.08 eV, where ε is −11 + 8.4i across c and 18 + 1.3i along c. Its lower end is set by the negative ε₁, and just beyond it ε is −36 + 36i across c. Its upper end is set by the negative ε₁, and just beyond it ε is −5.4 + 5.8i across c. The next widest such range is from 0.30 to 0.50 eV."]}, "run_times": {"this_property": ["r²SCAN single point with independent-particle optics (6 atoms, 500 k-points, 111 bands, k·p interpolation between the k-points): 74 s on 4 vCPUs (AMD EPYC)."]}}